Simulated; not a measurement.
{"formula": "Sc3MnAl3Ge2", "space_group": "P-62m", "property": "Bader charges", "method": {"name": "r²SCAN, with Bader's analysis of the density", "program": "our DFT code", "known_error": "In our tests on over 100 crystals, our DFT code's and VASP's mean charges of an element differed by 0.01 e in the median, and by about 0.3 e at most, in perchlorates, where our DFT code's match a calculation with all the electrons."}, "notes": ["A Bader charge is not an oxidation state: in a salt it's usually smaller, and in an alloy it also counts how the atoms share the space.", "Our own script averages the atoms' charges, and gives any maximum of the density on a bond between two like atoms of a non-metal or metalloid to those atoms.", "Electrons between the atoms, as in an electride, count as an atom's unless the density has a maximum there.", "The remaining notes are on the crystal's structure and ground state.", "r²SCAN can give a metal moments that are too large, or that the real one lacks, and can choose the wrong order."], "structure": {"cell": {"a": 6.706, "c": 4.023}, "sites": [["Sc", "3f", 0.4153, 0, 0], ["Mn", "1a", 0, 0, 0], ["Al", "3g", 0.7616, 0, 0.5], ["Ge", "2d", "1/3", "2/3", 0.5]], "relaxed_in": "r²SCAN", "starting_structure": "a calculated one from the Alexandria database"}, "values": {"mean_charges_e": {"Sc": 1.49, "Mn": -2.1, "Al": 0.8, "Ge": -2.39}, "mean_basin_volumes_Å3": {"Sc": 11.7, "Mn": 24.6, "Al": 12.8, "Ge": 29.3}}, "ground_state": {"method": "r²SCAN", "program": "our DFT code", "energy_above_hull_meV_per_atom": 0, "magnetic_order": "antiferromagnetic"}, "run_times": {"this_property": ["Our DFT code, r²SCAN single point with Bader charges (18 atoms, 384 k-points, spin-polarised): 41 s on 16 vCPUs (AMD EPYC)."]}}